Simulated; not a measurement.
{"material": "amorphous SiO₂/largely crystalline HfO₂ with an oxide layer of 50% C and 50% Ca", "family": "dipole layers between amorphous silica and largely crystalline hafnia", "design": {"dopant": "C", "codopant": "Ca", "share": 50}, "added_cations_1e14_per_cm2": {"C": 3.63, "Ca": 3.63}, "method": "Learned potentials made this structure. NEP89 quenched the two films, and PET-MAD relaxed them, and then, with every mass set to 25 u, melted the middle of the stack at 5000 K, held it at 3200 K for 4.5 ps, cooled it to 1400 K in 9 ps and then to 100 K, and relaxed it. r²SCAN at 500 eV (PAW, Γ point, dipole correction) then relaxed it for up to 12 steps, towards 0.12 eV/Å. Atoms tagged 0 stayed where the potentials put them, and those tagged 2 moved as one body. The undoped stacks' and crystalline oxides' values were calculated beforehand in the DFT code, with the same PAW files. A threshold shift is the vacuum step of a blank, which is the same stack with a layer of HfO₂, less this stack's. In trials with C alone, no chain of bonds joined the silica to the hafnia in 12 of 16 cells. The shift of such a cell is that of two separate faces with the oxide between them, and not of a bonded gate stack. About half of the carbon was free CO₂.", "check_against_measurements": "This method missed its check: for six elements, differences between mean shifts were 0.32 V off, where 0.25 was allowed and predicting no change gives 0.44. That supports a large change's direction, and not its size. The other quantities are unchecked. No measured shift was compared for C. No measured shift was compared for Ca.", "limits": "There is no silicon channel, gate metal or fixed charge, and the layer was put at the interface by hand. The potentials have no explicit long-range electrostatics. PET-MAD's energies favour large dipoles more than r²SCAN's do, so it probably exaggerates differences between layers. The slab's free faces can set its gap. The melt's height is fixed by an assumed volume for each oxide, which the added thickness mostly repeats.", "note": "This is one small glass. Its step scatters from glass to glass by 0.6 to 1.2 V, depending on the layer, so only the mean of many is a prediction. A state's shares are as the DFT code divides it among the atoms, and another division would give other shares.", "zero_of_the_shifts": "The blank only adds HfO₂ to HfO₂, which should shift nothing, yet its vacuum step lies 0.26 ± 0.05 V from that of the stack with no layer, for an unknown cause. So the zero of these shifts is unsure by about that much, and those from the blank were mostly more negative than the measured ones.", "threshold_shift_of_all_cells_V": {"mean": -0.777, "standard_error": 0.092, "cells": 124, "mean_from_the_stack_with_no_layer": -0.517}, "r2SCAN": {"vacuum_step_hafnia_less_silica_eV": -3.648, "slab_gap_eV": 2.038, "highest_filled_state_shares": {"O": 0.94, "Si": 0.04, "Hf": 0.0, "Ca": 0.01, "C": 0.0}, "lowest_empty_state_shares": {"O": 0.4, "Si": 0.0, "Hf": 0.6, "Ca": 0.0, "C": 0.0}, "threshold_shift_V": 2.021, "largest_force_left_eV_per_angstrom": 0.046, "dopants": {"C": {"effective_coordination_number": 2.69, "oxygen_bond_angstrom": 1.249, "share_of_its_oxygens_on_Si": 0.18, "share_of_its_oxygens_on_Hf": 0.64}, "Ca": {"effective_coordination_number": 4.63, "oxygen_bond_angstrom": 2.301, "share_of_its_oxygens_on_Si": 0.5, "share_of_its_oxygens_on_Hf": 0.56}}, "Si_O_Si_bridges": 42, "oxygens_on_one_Si": 13, "O_O_bonds": 0}, "structure_from_the_learned_potentials": {"cell_angstrom": [10.5, 10.5, 30.0], "elements": "O O O Si O Si Si Si O O O O O O Si O Si Si O O O O O O Si O Si O O Si Si Si O Si O O O Si Si O O O O O O O O Si O O O Si O Si O O O O O O Si O Si O Si O Si O Si O Si O O O O O O O Hf O O O O O O Hf Hf Hf O Hf O Hf O O Hf O O O O O O O O O O Hf O O Hf O O O O Hf O Hf Hf O O O O Hf O Hf O O Hf O O O Hf Hf O O Hf Hf Hf Hf O Hf Hf O O Hf O Ca C O O C O C O Ca Ca O O O O O O Ca O C", "tags": "10100011111111100111100011000101010111110011101110101110000000100111000011211211212212221111122212121121122211221111222221211221111121222221222111111111111111111111", "positions_angstrom": [[5.014, 7.625, 11.815], [4.009, 0.845, 6.07], [1.989, 3.054, 12.577], [4.506, 9.771, 6.185], [3.148, 3.468, 6.537], [2.521, 4.906, 7.134], [3.327, 4.778, 10.063], [9.234, 2.986, 9.636], [4.076, 3.908, 17.279], [9.247, 0.701, 14.56], [6.858, 0.765, 11.921], [8.529, 9.649, 9.798], [1.97, 5.199, 10.887], [7.587, 8.65, 12.082], [5.06, 2.663, 16.961], [4.399, 2.02, 8.43], [7.486, 9.611, 6.376], [4.155, 1.963, 10.037], [6.531, 5.288, 14.678], [3.639, 0.656, 10.732], [4.456, 1.145, 16.94], [7.993, 0.663, 6.235], [10.472, 0.589, 6.62], [8.596, 8.468, 5.962], [6.801, 3.708, 14.455], [7.232, 6.393, 10.938], [9.773, 7.464, 6.518], [3.448, 8.718, 5.474], [9.188, 4.302, 8.647], [1.829, 1.92, 13.72], [3.411, 1.947, 7.133], [8.432, 7.332, 11.535], [0.634, 7.739, 5.628], [1.076, 4.007, 11.604], [2.069, 1.305, 7.791], [0.94, 0.752, 13.026], [10.001, 5.893, 15.174], [7.71, 10.04, 11.148], [10.26, 6.052, 13.636], [8.104, 2.882, 10.796], [2.666, 6.396, 6.426], [0.243, 10.16, 9.015], [9.732, 7.69, 10.601], [3.127, 3.2, 10.227], [0.153, 4.82, 12.679], [9.349, 5.873, 6.445], [6.124, 9.753, 10.17], [9.999, 0.095, 13.28], [9.186, 0.048, 11.929], [8.902, 1.745, 8.513], [6.468, 3.139, 12.984], [9.834, 4.478, 7.159], [4.73, 5.38, 10.597], [6.78, 2.37, 11.584], [0.128, 3.181, 10.518], [1.863, 9.152, 7.314], [10.144, 7.732, 8.095], [6.03, 9.548, 5.604], [9.42, 3.087, 6.354], [0.948, 4.583, 7.308], [9.185, 1.55, 6.913], [3.348, 5.159, 8.491], [5.624, 6.74, 10.618], [7.209, 9.273, 7.939], [2.166, 7.961, 6.2], [5.553, 2.573, 10.606], [9.823, 8.813, 9.352], [8.924, 6.681, 12.928], [1.078, 0.036, 7.675], [4.611, 9.432, 7.783], [5.838, 8.989, 8.737], [5.655, 7.423, 9.126], [5.869, 6.103, 18.711], [2.971, 4.128, 20.294], [1.642, 4.301, 24.474], [5.686, 2.569, 18.587], [8.431, 7.669, 20.53], [4.081, 0.792, 24.524], [7.299, 9.255, 20.553], [8.494, 5.96, 18.572], [1.677, 2.555, 22.517], [9.225, 3.621, 17.199], [1.641, 0.801, 24.47], [6.894, 7.796, 24.475], [5.652, 0.876, 20.721], [5.519, 4.296, 23.001], [0.271, 4.298, 22.998], [8.187, 6.044, 24.098], [0.678, 2.817, 18.783], [6.919, 2.542, 20.375], [4.923, 9.258, 14.444], [4.468, 4.627, 19.087], [8.357, 1.725, 18.903], [4.084, 4.294, 24.525], [5.518, 0.794, 23.002], [9.332, 0.797, 24.526], [0.605, 5.849, 18.784], [1.679, 9.546, 22.516], [8.256, 0.782, 20.863], [9.335, 4.296, 24.524], [0.923, 7.856, 20.688], [0.466, 4.323, 20.909], [9.65, 2.549, 22.708], [8.256, 4.103, 20.329], [8.08, 8.54, 16.63], [8.185, 9.544, 24.1], [9.655, 9.549, 22.711], [4.402, 2.544, 22.711], [4.752, 7.889, 18.902], [3.375, 6.412, 19.241], [6.929, 6.047, 22.515], [9.653, 6.047, 22.705], [3.655, 9.204, 19.982], [9.727, 2.266, 15.746], [5.844, 7.722, 20.811], [9.814, 4.278, 18.937], [8.184, 2.546, 24.101], [4.404, 9.543, 22.708], [6.93, 9.541, 22.517], [6.894, 4.298, 24.471], [1.643, 7.795, 24.468], [4.598, 0.358, 18.899], [1.68, 6.043, 22.512], [1.733, 5.912, 20.371], [2.038, 8.894, 14.561], [4.404, 6.044, 22.708], [0.268, 0.8, 23.001], [2.908, 1.066, 19.687], [0.608, 0.789, 20.92], [5.747, 4.276, 20.738], [1.756, 9.726, 20.352], [1.662, 2.519, 20.365], [9.335, 7.794, 24.521], [10.268, 0.624, 17.17], [0.271, 7.795, 22.996], [5.522, 7.794, 23.001], [2.935, 6.043, 24.097], [2.934, 2.546, 24.099], [4.084, 7.793, 24.525], [7.302, 5.983, 20.224], [2.935, 9.543, 24.099], [6.927, 2.545, 22.518], [6.891, 0.795, 24.471], [3.588, 10.119, 15.525], [0.888, 9.649, 18.455], [4.728, 9.912, 12.061], [0.844, 0.025, 17.419], [0.955, 2.571, 14.95], [10.435, 8.997, 13.738], [1.057, 8.378, 13.976], [1.885, 0.157, 16.747], [8.579, 0.692, 19.587], [3.168, 1.172, 14.288], [9.885, 7.775, 18.742], [6.067, 7.358, 13.715], [8.837, 10.019, 19.175], [6.183, 9.467, 18.915], [1.101, 7.145, 13.573], [8.35, 3.388, 14.792], [4.166, 9.118, 17.422], [7.319, 0.228, 16.555], [8.248, 5.416, 16.262], [5.982, 2.897, 15.684], [7.713, 9.65, 16.588]]}, "structure_after_r2SCAN": {"cell_angstrom": [10.5, 10.5, 30.0], "elements": "O O O Si O Si Si Si O O O O O O Si O Si Si O O O O O O Si O Si O O Si Si Si O Si O O O Si Si O O O O O O O O Si O O O Si O Si O O O O O O Si O Si O Si O Si O Si O Si O O O O O O O Hf O O O O O O Hf Hf Hf O Hf O Hf O O Hf O O O O O O O O O O Hf O O Hf O O O O Hf O Hf Hf O O O O Hf O Hf O O Hf O O O Hf Hf O O Hf Hf Hf Hf O Hf Hf O O Hf O Ca C O O C O C O Ca Ca O O O O O O Ca O C", "tags": "10100011111111100111100011000101010111110011101110101110000000100111000011211211212212221111122212121121122211221111222221211221111121222221222111111111111111111111", "positions_angstrom": [[5.019, 7.62, 11.768], [4.009, 0.845, 6.07], [2.026, 3.109, 12.51], [4.506, 9.771, 6.185], [3.148, 3.468, 6.537], [2.521, 4.906, 7.134], [3.355, 4.783, 10.048], [9.251, 2.977, 9.606], [4.035, 3.834, 16.948], [9.277, 0.67, 14.372], [6.907, 0.754, 11.898], [8.512, 9.53, 9.761], [1.988, 5.227, 10.84], [7.633, 8.66, 12.078], [5.055, 2.612, 16.669], [4.399, 2.02, 8.43], [7.486, 9.611, 6.376], [4.132, 1.944, 10.013], [6.545, 5.278, 14.537], [3.574, 0.656, 10.704], [4.461, 1.093, 16.661], [7.993, 0.663, 6.235], [10.472, 0.589, 6.62], [8.596, 8.468, 5.962], [6.837, 3.714, 14.261], [7.252, 6.408, 10.945], [9.773, 7.464, 6.518], [3.448, 8.718, 5.474], [9.188, 4.302, 8.647], [1.882, 1.915, 13.568], [3.411, 1.947, 7.133], [8.472, 7.342, 11.513], [0.634, 7.739, 5.628], [1.099, 4.012, 11.508], [2.069, 1.305, 7.791], [0.99, 0.76, 12.864], [10.192, 5.929, 15.081], [7.716, 10.022, 11.087], [10.328, 6.051, 13.517], [8.131, 2.888, 10.774], [2.666, 6.396, 6.426], [0.243, 10.16, 9.015], [9.809, 7.679, 10.626], [3.148, 3.211, 10.237], [0.133, 4.803, 12.568], [9.349, 5.873, 6.445], [6.135, 9.761, 10.164], [10.058, 0.087, 13.094], [9.231, 0.067, 11.763], [8.902, 1.745, 8.513], [6.398, 3.149, 12.841], [9.834, 4.478, 7.159], [4.771, 5.352, 10.587], [6.794, 2.335, 11.494], [0.164, 3.151, 10.459], [1.863, 9.152, 7.314], [10.144, 7.732, 8.095], [6.03, 9.548, 5.604], [9.42, 3.087, 6.354], [0.948, 4.583, 7.308], [9.185, 1.55, 6.913], [3.348, 5.159, 8.491], [5.641, 6.723, 10.591], [7.209, 9.273, 7.939], [2.166, 7.961, 6.2], [5.573, 2.488, 10.521], [9.864, 8.79, 9.347], [8.936, 6.68, 12.924], [1.078, 0.036, 7.675], [4.611, 9.432, 7.783], [5.838, 8.989, 8.737], [5.655, 7.423, 9.126], [5.831, 6.033, 18.371], [2.925, 4.037, 19.924], [1.615, 4.22, 24.115], [5.638, 2.546, 18.3], [8.396, 7.614, 20.192], [4.054, 0.711, 24.165], [7.27, 9.202, 20.191], [8.467, 5.917, 18.259], [1.65, 2.474, 22.158], [9.116, 3.571, 16.933], [1.614, 0.72, 24.112], [6.867, 7.715, 24.116], [5.65, 0.771, 20.384], [5.492, 4.214, 22.642], [0.244, 4.217, 22.64], [8.16, 5.963, 23.74], [0.628, 2.746, 18.421], [6.885, 2.478, 20.02], [5.021, 9.24, 14.315], [4.436, 4.551, 18.745], [8.246, 1.635, 18.51], [4.057, 4.213, 24.166], [5.492, 0.712, 22.643], [9.305, 0.716, 24.168], [0.58, 5.78, 18.433], [1.652, 9.465, 22.158], [8.254, 0.725, 20.491], [9.308, 4.215, 24.165], [0.88, 7.775, 20.346], [0.427, 4.242, 20.56], [9.623, 2.468, 22.35], [8.206, 4.035, 19.994], [8.106, 8.477, 16.194], [8.158, 9.463, 23.741], [9.628, 9.468, 22.352], [4.375, 2.463, 22.352], [4.705, 7.809, 18.574], [3.344, 6.337, 18.928], [6.902, 5.966, 22.156], [9.626, 5.966, 22.346], [3.63, 9.119, 19.687], [9.734, 2.245, 15.495], [5.814, 7.649, 20.468], [9.773, 4.225, 18.613], [8.157, 2.465, 23.742], [4.377, 9.462, 22.35], [6.903, 9.46, 22.159], [6.866, 4.217, 24.112], [1.616, 7.714, 24.109], [4.562, 0.263, 18.574], [1.653, 5.962, 22.153], [1.697, 5.837, 20.005], [2.154, 8.891, 14.221], [4.377, 5.963, 22.349], [0.241, 0.719, 22.642], [2.86, 0.974, 19.338], [0.569, 0.707, 20.569], [5.702, 4.208, 20.413], [1.724, 9.644, 19.998], [1.617, 2.434, 19.988], [9.308, 7.713, 24.162], [10.242, 0.582, 16.916], [0.244, 7.714, 22.637], [5.495, 7.712, 22.642], [2.908, 5.962, 23.738], [2.907, 2.464, 23.741], [4.057, 7.712, 24.166], [7.263, 5.929, 19.875], [2.908, 9.462, 23.74], [6.9, 2.463, 22.159], [6.864, 0.714, 24.112], [3.607, 10.084, 15.257], [0.867, 9.547, 18.12], [4.712, 9.904, 11.966], [0.813, -0.039, 17.102], [1.008, 2.518, 14.831], [10.499, 8.997, 13.564], [1.127, 8.373, 13.712], [1.844, 0.09, 16.42], [8.529, 0.62, 19.202], [3.243, 1.175, 14.08], [9.86, 7.712, 18.354], [6.14, 7.353, 13.587], [8.782, 9.942, 18.795], [6.152, 9.37, 18.564], [1.15, 7.141, 13.33], [8.416, 3.427, 14.497], [4.094, 9.083, 17.159], [7.246, 0.136, 16.181], [8.315, 5.431, 15.948], [6.084, 2.854, 15.495], [7.683, 9.574, 16.179]]}, "run_times": ["melt and quench of 2 cells with the learned potential PET-MAD, 64 runs (164 atoms): 2,156 to 4,932 s each on 4 vCPUs (AMD EPYC, Intel Xeon).", "r²SCAN relaxation, 125 runs (164 atoms): 141 to 1,114 s each on 16 vCPUs (AMD EPYC, Intel Xeon).", "HSE06 single point, 4 runs (164 atoms): 451 to 696 s each on 16 vCPUs (AMD EPYC)."]}